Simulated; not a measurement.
{"formula": "YCu3S3", "space_group": "R-3", "property": "spin–orbit splittings at the band edges", "method": {"name": "r²SCAN with spin–orbit coupling", "program": "dft", "known_error": "In our tests on 11 semiconductors with no atom heavier than tellurium, r²SCAN's split-off energies were typically 5% under the measured ones (in Carrier and Wei, arXiv:cond-mat/0403409), while its gaps are usually too narrow, and its spin splittings have had only one test against measurement (Sakano et al., arXiv:1205.3005)."}, "notes": ["The bands, and so the gap, were made self-consistent with spin–orbit coupling, with no atom moved.", "The crystal has an inversion, which with time reversal keeps every level twofold, so no band's spins are split.", "Coordinates of k are in the reciprocal axes of the conventional cell.", "The remaining notes are on the crystal's structure and ground state.", "r²SCAN puts Cu's and Ag's filled d levels too high, so such a compound's gap is typically 0.6 to 1.1 eV too narrow, and can close."], "structure": {"cell": {"a": 6.658, "c": 19.115}, "sites": [["Y", "6c", 0, 0, 0.1665], ["Cu", "18f", 0.0001, 0.3389, 0.6237], ["S", "18f", -0.0002, 0.334, 0.0824]], "relaxed_in": "r²SCAN", "starting_structure": "a calculated one from the Materials Project"}, "values": {"r²SCAN_gap_without_the_coupling_eV": 1.51, "r²SCAN_gap_with_the_coupling_eV": 1.5, "valence_top_at": "Γ", "conduction_bottom_at": "zone-boundary point k = (0.5, 0, 0.5)", "valence_spin_splitting_meV": 0, "valence_spin_splitting_coefficient_α_eV_Å": 0, "conduction_spin_splitting_meV": 0, "conduction_spin_splitting_coefficient_α_eV_Å": 0}, "measured": ["Measured on Cu3YS3 (trigonal, P-3): band gap 1.78 eV (conductivity)."], "ground_state": {"method": "r²SCAN", "program": "dft", "energy_above_hull_meV_per_atom": 0, "magnetic_order": "none"}, "notes_on_the_results": {"notes": ["Without the coupling, the valence edge at Γ has three levels within 201 meV. With it, the second pair of levels there lies 14 meV lower than the first, and the third 209 meV lower. The closest fit to one threefold level has a split-off energy of 22 meV. That doesn't count as a value, since unrelated levels can fit so small an energy by chance.", "Without the coupling, the conduction edge isn't a threefold level that lies clear of the other bands, so it gets no split-off energy.", "The remaining notes are on the crystal's structure and ground state.", "An estimate puts this formula's other structure higher. It rests on a stored DFT result in the DFT code's r²SCAN+rVV10, shifted by a fit to the scale of the DFT code's r²SCAN. Only the shift depends on a structure that a learned potential relaxed."]}, "run_times": {"this_property": ["r²SCAN+SOC single point with band energies (14 atoms, 50 k-points, with a search for the band edges over many further k-points): 12 s on 16 vCPUs (AMD EPYC)."]}}